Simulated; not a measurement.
{"formula": "ZnV2O6", "space_group": "C2/m", "property": "Seebeck coefficient against doping and temperature", "of": {"carriers": "electrons"}, "method": {"name": "Boltzmann equation at a constant relaxation time, on r²SCAN's bands with spin–orbit coupling", "program": "The DFT code and BoltzTraP2 26.3.1", "known_error": "In our only tests with gaps over 1 eV in r²SCAN, on three oxides and TiCoSb, whose gaps reach 2.2 eV, it fell short of all 14 measured coefficients, typically by a third."}, "notes": ["BoltzTraP2 interpolated the bands from 401 k-points that symmetry leaves distinct, and misses further points near the edges by about 1 meV.", "Each mass is that of one parabolic band with as many electrons and the same conductivity or Seebeck coefficient.", "The values without an axis are for grains of all orientations side by side. In so low a symmetry the axes are the conductivity's principal ones, which are found anew at each doping and temperature.", "While one sign of carrier conducts, the coefficient depends on how the relaxation time changes with energy, and not on its length. The second set of values has scattering in proportion to the density of states, which in doped crystals missed measurements by more, nearly always falling short, and sometimes had the wrong sign.", "Doping only moves the Fermi level in the static crystal's bands, which is crude at 10²¹ per cm³. Phonon drag and polarons are left out, and whether the crystal can be so doped or so heated isn't calculated.", "The remaining notes are on the crystal's structure and ground state.", "A measured crystal that otherwise matches it is reported with a distortion to a lower symmetry, which the calculated one lacks.", "In our tests on thirteen oxides of pentavalent V, the gap in r²SCAN was from 13% narrower than the measured one to 30% wider, and more often wider."], "caution": "Some of these results are doubtful; see the notes after them.", "values": {"net_doping_per_cm3": [1e+18, 1e+19, 1e+20, 1e+21], "seebeck_coefficient_microvolt_per_K": {"300 K": [-781, -583, -385, -194], "600 K": [-860, -661, -463, -267], "900 K": [-892, -694, -496, -297]}, "seebeck_coefficient_with_scattering_by_density_of_states_microvolt_per_K": {"300 K": [-730, -532, -337, -163], "600 K": [-844, -645, -448, -257], "900 K": [-889, -691, -493, -296]}, "seebeck_coefficient_by_axis_microvolt_per_K": {"best conducting": {"300 K": [-792, -594, -396, -207], "600 K": [-871, -673, -475, -278], "900 K": [-900, -702, -504, -305]}, "second": {"300 K": [-754, -555, -357, -161], "600 K": [-817, -619, -421, -224], "900 K": [-857, -659, -461, -264]}, "third": {"300 K": [-776, -578, -380, -189], "600 K": [-851, -652, -454, -258], "900 K": [-882, -684, -485, -287]}}, "conductivity_over_relaxation_time_1e18_per_ohm_m_s": {"300 K": [0.0073, 0.073, 0.73, 6.7], "600 K": [0.006, 0.06, 0.59, 5.8], "900 K": [0.0055, 0.055, 0.55, 5.4]}, "conductivity_over_relaxation_time_by_axis_1e18_per_ohm_m_s": {"best conducting": {"300 K": [0.015, 0.15, 1.4, 14], "600 K": [0.013, 0.13, 1.3, 13], "900 K": [0.013, 0.12, 1.2, 12]}, "second": {"300 K": [0.0054, 0.054, 0.53, 4.6], "600 K": [0.0033, 0.033, 0.32, 3.0], "900 K": [0.0025, 0.025, 0.25, 2.4]}, "third": {"300 K": [0.0021, 0.021, 0.21, 1.9], "600 K": [0.0016, 0.016, 0.16, 1.6], "900 K": [0.0014, 0.014, 0.14, 1.4]}}, "fermi_level_above_the_conduction_band_bottom_eV": {"300 K": [-0.17, -0.12, -0.06, 0.01], "600 K": [-0.4, -0.29, -0.17, -0.04], "900 K": [-0.65, -0.47, -0.29, -0.1]}, "conductivity_mass_in_electron_masses": {"300 K": [3.8, 3.8, 3.9, 4.2], "600 K": [4.7, 4.7, 4.7, 4.9], "900 K": [5.2, 5.2, 5.2, 5.2]}, "seebeck_mass_in_electron_masses": {"300 K": [9.3, 9.3, 9.3, 9.1], "600 K": [8.5, 8.5, 8.5, 8.4], "900 K": [7.3, 7.3, 7.3, 7.2]}, "highest_power_factor_over_relaxation_time_1e10_W_per_m_K2_s": {"300 K": 25, "600 K": 41, "900 K": 48}, "doping_at_that_power_factor_per_cm3": {"300 K": 1e+21, "600 K": 1e+21, "900 K": 1e+21}, "seebeck_coefficient_at_that_power_factor_microvolt_per_K": {"300 K": -194, "600 K": -267, "900 K": -297}, "gap_of_these_bands_eV": 2.62}, "structure": {"cell": {"a": 9.265, "b": 3.478, "c": 6.632, "beta": 110.34}, "sites": [["Zn", "2a", 0, 0, 0], ["V", "4i", 0.1959, 0, 0.6607], ["O", "4i", 0.0379, 0, 0.7276], ["O", "4i", 0.3059, 0, 0.4325], ["O", "4i", 0.3458, 0, 0.8888]], "relaxed_in": "r²SCAN", "starting_structure": "a calculated one from the Materials Project"}, "ground_state": {"method": "r²SCAN", "program": "dft", "energy_above_hull_meV_per_atom": 4, "magnetic_order": "none"}, "notes_on_the_results": {"notes": ["The bands have a gap of 2.62 eV, against a gap of 2.62 eV without spin–orbit coupling.", "Within 0.3 eV of their bottom, the conduction bands have minima at a point near k = (0.52, 0.38, −0.55) (4 valleys), at a point near k = (0.61, 0.46, 0.1) (4 valleys, 0.08 eV higher) and at the zone-boundary point k = (0, 0, 0.5) (one valley, 0.10 eV higher). Here k is in the reciprocal axes of the conventional cell. Valleys with a barrier of under 15 meV between them count as one.", "The highest power factor is sought among the dopings of 10¹⁷ to 10²¹ per cm³ that give the coefficient the carriers' own sign, and leave the Fermi level within 0.5 eV of the gap. At 300, 600 and 900 K it is still rising at one of those limits."]}, "run_times": {"this_property": ["r²SCAN+SOC single point with band energies, 2 runs (9 atoms, 108 k-points): 45 s (bands at 295 k-points) and 58 s (bands at 134 k-points) on 16 vCPUs (AMD EPYC).", "BoltzTraP2, band interpolation and Boltzmann transport (9 atoms, 11 bands, 401 irreducible k-points): 6 s on 4 vCPUs (AMD EPYC).", "BoltzTraP2, band interpolation and search for valleys (9 atoms, 11 bands, 401 irreducible k-points): 2 s on 4 vCPUs (AMD EPYC).", "Together these used 28 vCPU-minutes."]}}